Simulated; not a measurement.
{"formula": "Ba4Bi2O", "space_group": "I4mm", "property": "point defect", "of": {"defect": "C on Bi's site", "site": ["Bi", "2a", 0, 0, 0.5276]}, "method": {"name": "r²SCAN+rVV10 supercell at one k-point, searched from several starting structures in PBEsol, corrected for its size, and set against HSE06's band edges", "program": "VASP 6.6.1, with our DFT code for the band edges and the permittivity, and pydefect 0.10.1 for the correction", "known_error": "Twenty-four acceptors' levels were 0.26 eV from measured ones on average, and mostly too deep; formation energies were 0.5 eV off for Schottky and Frenkel pairs, nearly all in halides, and a like calculation of neutral oxygen vacancies was 0.8 eV off."}, "notes": ["Charges from +1 to −1 were calculated, in a supercell of 56 atoms whose images lie 10.5 Å apart. There, at one mean-value k-point, away from Γ, VASP relaxed eleven defect structures with PBEsol, and then, with r²SCAN+rVV10, the best at each charge that the defect held. A relaxation stops, often at its first step in the second functional, once it is predicted to gain under 4 meV more in the first or 8 meV in the second, and that gain is counted. One that runs out of steps may have up to 50 meV left. The size correction (after Kumagai and Oba) uses a static permittivity of 19 to 24 by axis. Of two sites it is on the one that is lowest at a charge of −1, by 0.58 eV in PBEsol. Its other charges were started only there, and on another site its levels may differ.", "Each charge's spin was chosen at a k-point that splits degenerate levels, and in PBEsol unless another came close there, so a higher one may be the true one. Only the nearest neighbours are listed, so longer bonds may be left out.", "The remaining notes are on the crystal's structure and ground state.", "The ground state's two gaps alone don't show whether spin–orbit coupling has inverted the bands.", "Without spin–orbit coupling, the gap in r²SCAN+rVV10 of a compound of Pb, Bi or Po can be far wider than the real one, as it is in PbTe and Bi₂Te₃.", "With spin–orbit coupling a gap in r²SCAN+rVV10 is usually too narrow, unless the bands are inverted, so it needn't be nearer the real one than the gap without."], "caution": "Some of these results are doubtful; see the notes after them.", "values": {"stable_charges": null, "transition_levels": null, "formation_energy_with_fermi_level_at_valence_band_top_eV": null, "formation_energy_with_fermi_level_in_mid_gap_eV": null}, "structure": {"cell": {"a": 5.26, "c": 18.766}, "sites": [["Ba", "2a", 0, 0, 0], ["Ba", "2a", 0, 0, 0.3436], ["Ba", "4b", 0, 0.5, 0.1632], ["Bi", "2a", 0, 0, 0.5276], ["Bi", "2a", 0, 0, 0.8023], ["O", "2a", 0, 0, 0.144]], "relaxed_in": "r²SCAN+rVV10", "starting_structure": "a calculated one from the Materials Project"}, "ground_state": {"method": "r²SCAN+rVV10", "program": "our DFT code", "energy_above_hull_meV_per_atom": 0, "magnetic_order": "none"}, "notes_on_the_results": {"notes": ["The band edges are HSE06's, by our DFT code, 1.1 eV apart. Aligned by the mean electrostatic potential, HSE06's valence-band top lies 0.18 eV below r²SCAN+rVV10's, and its conduction-band bottom 0.12 eV above r²SCAN+rVV10's, whose gap is 0.78 eV with the supercell's settings. These values leave out spin–orbit coupling, which narrows the ground state's gap by 0.52 eV. Unless it is said below, a deep level stays put while those edges move, so its depth changes by that edge's shift.", "The defect's levels aren't settled, since at a charge of +1 a run didn't finish or didn't settle.", "The study goes on without counting those runs of the defect, so none of the numbers below is settled. As the Fermi level rises through the gap, the defect's charge goes from +1 to 0, then −1. (+1/0) lies 0.14 eV above the valence-band top and 0.93 eV below the conduction-band bottom. (0/−1) lies 0.53 eV above the valence-band top and 0.54 eV below the conduction-band bottom. A missing state could only deepen the acceptor level.", "At a charge of −1, it has 5 Ba at 2.89 to 2.96 Å, where Bi had 9 Ba at 3.45 to 3.76 Å (of which 4 Ba are now 4.03 Å away), and lies 0.5 Å off the site, and one Ba atom has moved 1.1 Å towards the defect's site. At a charge of 0, with one unpaired electron and 76% of the atoms' spin on one C, it has 5 Ba at 2.88 to 3.25 Å, where Bi had 9 Ba at 3.45 to 3.76 Å (of which 4 Ba are now 4.01 to 4.09 Å away), and lies 0.6 Å off the site, and one Ba atom has moved 0.8 Å towards the defect's site. At a charge of +1, with two unpaired electrons and 78% of the atoms' spin on one C, it has 4 Ba at 3.03 Å, where Bi had 9 Ba at 3.45 to 3.76 Å (of which 5 Ba are now 3.92 to 4.12 Å away), and lies 0.8 Å off the site.", "Formation energy, not settled: 3.00 eV with the Fermi level in mid-gap (2.87 eV at the valence-band top and 2.47 eV at the conduction-band bottom), under the conditions of growth that favour the defect most, with chemical potentials, counted from the elements at 0 K, of −0.24 eV for C and −3.22 eV for Bi, in equilibrium with elemental Ba, solid Ba₂C₃ from our own calculations and solid BaO from the Materials Project.", "At a charge of 0 the defect can capture an electron from the conduction-band bottom, which frees 0.54 eV. Its luminescence isn't settled, since its levels aren't, so these numbers are only for information. The atoms then move, by 5.8 amu^½ Å in mass-weighted distance, and give 0.34 eV to phonons, so the emission peaks at 0.20 eV. Of that relaxation, 0.10 eV is the correction for the cell's size, mostly for the ions' polarisation beyond it. The motion and its forces are only those within the cell. By the forces that set off that motion, the phonons' mean energy is 15 meV, and so the Huang–Rhys factor is 23. That makes the band 0.17 eV wide at half its height in the cold, and 0.32 eV at 300 K. The two states' parabolas cross 0.03 eV up, which is the classical barrier to capture without light. Any error in HSE06's gap passes into these energies.", "At a charge of +1 at least one starting structure didn't settle, or rearranged the whole cell, and is left out."]}, "run_times": {"this_property": ["Our DFT code, r²SCAN single point, 2 runs (7 atoms): 6 s (36 k-points) and 18 s (147 k-points) on 4 vCPUs (Intel Xeon).", "Our DFT code, r²SCAN single point with band energies, 2 runs (7 atoms, 100 k-points): 8 s (bands at 3 k-points) and 15 s (bands at 59 k-points) on 4 vCPUs.", "Our DFT code, HSE06 single point with band energies (7 atoms, 75 k-points, bands at 1 k-point): 65 s on 16 vCPUs (AMD EPYC).", "Our DFT code, r²SCAN single point with band energies (7 atoms, 64 k-points, bands at 4 k-points): 9 s on 4 vCPUs (AMD EPYC).", "Our DFT code, r²SCAN DFPT Γ-point phonons, permittivity and Born charges with their ground state (7 atoms, 100 k-points, 600-point k-mesh for the density and further k-points of its own for the field's response): 52 s on 16 vCPUs (AMD EPYC).", "pydefect, finite-size charge corrections, 16 runs: 2 to 3 s each on 4 vCPUs (AMD EPYC), summing to 42 s.", "Its runs, timed or not, include those on the perfect crystal, and any on an element, but not those behind its hull of competing phases."]}}